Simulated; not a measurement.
{"formula": "La6Mg3Zn", "space_group": "P2_1/m", "property": "relaxed structure and formation energy", "method": {"name": "r²SCAN", "program": "dft", "known_error": "On alloys and other crystals with few anions or none in our tests, it missed measured formation enthalpies by 0.05 eV per atom and volumes by 1.5% on average. Its competing phases and elements may have used any of our builds. Put on one zero, their energies agreed within 0.13 meV per atom in nine of ten, but about one magnetic run in fifty ended in another state."}, "notes": ["The hull is built from a list of measured and predicted phases of these elements, in the same method. Most of those were relaxed by a learned potential and then loosely by DFT, which in a few left the potential's cell as it was.", "The states at the Fermi level are averaged over about 0.1 eV.", "A label such as La1 counts that element's sites, in the structure's order.", "The formation energy is relative to double hcp La, hcp Mg and hcp Zn.", "Our list of phases has no other structure of this formula, so none was compared."], "caution": "Some of these results are doubtful; see the notes after them.", "structure": {"cell": {"a": 9.607, "b": 5.576, "c": 12.431, "beta": 109.67}, "sites": [["La", "2e", 0.0406, 0.25, 0.4157], ["La", "2e", 0.2621, 0.25, 0.0033], ["La", "2e", 0.3515, 0.25, 0.3486], ["La", "2e", 0.4205, 0.25, 0.6402], ["La", "2e", 0.6425, 0.25, 0.1889], ["La", "2e", 0.8301, 0.25, 0.83], ["Mg", "2e", 0.1041, 0.25, 0.7191], ["Mg", "2e", 0.7324, 0.25, 0.5205], ["Mg", "2e", 0.9656, 0.25, 0.1272], ["Zn", "2e", 0.5421, 0.25, 0.9156]], "relaxed_in": "r²SCAN", "before_relaxation": {"source": "a calculated one from the Alexandria database", "space_group": "P2_1/m", "cell": {"a": 9.601, "b": 5.579, "c": 12.345, "beta": 109.46}, "sites": [["La", "2e", 0.041, 0.25, 0.4151], ["La", "2e", 0.2587, 0.25, 0.0022], ["La", "2e", 0.357, 0.25, 0.3469], ["La", "2e", 0.4225, 0.25, 0.6399], ["La", "2e", 0.6459, 0.25, 0.1912], ["La", "2e", 0.8289, 0.25, 0.8262], ["Mg", "2e", 0.1084, 0.25, 0.718], ["Mg", "2e", 0.7335, 0.25, 0.5196], ["Mg", "2e", 0.9644, 0.25, 0.1238], ["Zn", "2e", 0.5431, 0.25, 0.9162]]}}, "values": {"formation_energy_eV_per_atom": -0.116, "energy_above_hull_meV_per_atom": 34, "cohesive_energy_eV_per_atom": 3.14, "band_gap_eV": 0.0, "states_at_fermi_level_per_eV_per_atom": 1.0, "unenhanced_sommerfeld_coefficient_mJ_per_K2_per_mol_of_atoms": 2.36, "density_g_per_cm3": 5.15, "volume_Å3_per_atom": 31.35, "magnetic_order": "ferromagnetic", "kind_of_order_is_decided_in_this_method": false, "net_moment_μB_per_formula_unit": 0.39, "dimensions_of_bonding": 3, "is_polar": false, "nearest_neighbours_Å": {"La–Zn": 3.2, "La–Mg": 3.31, "La–La": 3.36}, "neighbours": {"La1": "7 Mg at 3.31 to 3.61 Å and 5 La at 3.36 to 3.91 Å [anticuboctahedron]", "La2 and La5": "3 Zn at 3.20 to 3.32 Å, 4 Mg at 3.34 to 3.92 Å and 7 La at 3.61 to 4.08 Å", "La3": "8 La at 3.36 to 4.08 Å and 4 Mg (2 at 3.46, 1 at 3.56 and 1 at 3.80 Å)", "La4": "1 Zn at 3.22 Å, 4 Mg (2 at 3.46, 1 at 3.49 and 1 at 3.77 Å) and 7 La at 3.46 to 3.85 Å [anticuboctahedron]", "La6": "1 Zn at 3.28 Å, 5 Mg at 3.35 to 3.64 Å and 6 La at 3.62 to 3.98 Å [distorted anticuboctahedron]", "Mg1": "8 La at 3.31 to 3.62 Å and 3 Mg (2 at 3.57 and 1 at 3.59 Å)", "Mg2": "11 La at 3.46 to 3.92 Å and 1 Mg at 3.59 Å [anticuboctahedron]", "Mg3": "9 La at 3.35 to 3.80 Å and 2 Mg at 3.57 Å", "Zn": "8 La at 3.20 to 3.32 Å"}, "shortest_distances_of_other_pairs_Å": {"Zn–Zn": 3.74}, "lowest_mixture_of_other_formulas": [{"formula": "LaMg", "space_group": "Pm-3m", "share_of_atoms": 0.533, "formation_energy_eV_per_atom": -0.125, "structure_is_from": "the Materials Project"}, {"formula": "La2Zn", "space_group": "I4/mmm", "share_of_atoms": 0.3, "formation_energy_eV_per_atom": -0.242, "structure_is_by_analogy": true}, {"formula": "La4Mg", "space_group": "I4/mmm", "share_of_atoms": 0.167, "formation_energy_eV_per_atom": -0.065, "structure_is_from": "the Materials Project"}], "energy_above_that_mixture_meV_per_atom": 34}, "notes_on_the_results": {"notes": ["DFT reaches this structure both by itself and after a learned potential has taken the relaxation's first steps. No distortion of lower symmetry was looked for, except any that an order of spins or orbitals brings, so the crystal may be unstable against one.", "The magnetic order is undecided, since the lowest states are too close to rank with confidence. DFT often gives a metal weak moments that the real one lacks, so this one's may not be real."]}, "run_times": {"relaxation_and_ground_state": ["The learned potential PET-MAD, first guess at the structure, which DFT may not use (20 atoms): 14 s on 4 vCPUs (AMD EPYC).", "r²SCAN single point, 2 runs (20 atoms, 18 k-points, spin-polarised): 2.1 to 2.4 min each on 4 vCPUs (Intel Xeon).", "r²SCAN single point, 13 runs (20 atoms): from 15 s (48 k-points, light settings) to 4.3 min (48 k-points, spin-polarised, light settings) on 16 vCPUs (Intel Xeon), summing to 20 min.", "r²SCAN relaxation, 2 runs (20 atoms): 47 s (32 k-points, 5 steps) and 72 s (72 k-points, 7 steps) on 16 vCPUs (Intel Xeon).", "r²SCAN single point with band energies (20 atoms, 144 k-points, bands at 136 k-points, spin-polarised): 5.4 min on 16 vCPUs (Intel Xeon).", "Together these used 7.5 vCPU-hours."]}}